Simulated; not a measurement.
{"formula": "Ba3Ni4As4", "space_group": "Pmmm", "property": "relaxed structure and formation energy", "method": {"name": "r²SCAN", "program": "dft", "known_error": "On magnetic metals in our tests, it missed measured formation enthalpies by 0.08 eV per atom and volumes by 2% on average. Its competing phases and elements may have used any of our builds. Put on one zero, their energies agreed within 0.13 meV per atom in nine of ten, but about one magnetic run in fifty ended in another state."}, "notes": ["A learned potential took the relaxation's first steps, and DFT finished it. No distortion of lower symmetry was looked for, except any that an order of spins or orbitals brings, so the crystal may be unstable against one.", "The hull is built from a list of measured and predicted phases of these elements, in the same method. Most of those were relaxed by a learned potential and then loosely by DFT, which in a few left the potential's cell as it was.", "In our tests the cohesive energies of 22 transition metals missed by 0.4 eV per atom on average, and a compound carries its elements' errors in proportion.", "The states at the Fermi level are averaged over about 0.1 eV.", "A label such as Ba1 counts that element's sites, in the structure's order.", "The formation energy is relative to bcc Ba, ferromagnetic fcc Ni and black As (not its usual form).", "Our list of phases has no other structure of this formula, so none was compared."], "caution": "Some of these results are doubtful; see the notes after them.", "values": {"formation_energy_eV_per_atom": -0.659, "energy_above_hull_meV_per_atom": 174, "cohesive_energy_eV_per_atom": 3.95, "band_gap_eV": 0.0, "states_at_fermi_level_per_eV_per_atom": 0.47, "unenhanced_sommerfeld_coefficient_mJ_per_K2_per_mol_of_atoms": 1.1, "density_g_per_cm3": 6.63, "volume_Å3_per_atom": 21.54, "magnetic_order": "antiferromagnetic", "kind_of_order_is_decided_in_this_method": false, "net_moment_μB_per_formula_unit": 0.0, "dimensions_of_bonding": 3, "is_polar": false, "nearest_neighbours_Å": {"Ni–As": 2.32, "Ba–Ni": 3.25}, "neighbours": {"Ba1": "4 Ni at 3.36 Å and 8 As at 3.40 Å", "Ba2": "8 Ni (2 at 3.25, 4 at 3.35 and 2 at 3.37 Å) and 6 As at 3.27 Å [BaAs₆ trigonal prism]", "Ni1": "4 As at 2.65 Å, 4 Ni at 3.07 Å and 4 Ba at 3.25 Å", "Ni2": "4 As at 2.49 Å, 4 Ni at 3.07 Å and 4 Ba at 3.37 Å", "Ni3": "3 As (2 at 2.32 and 1 at 2.45 Å) and 6 Ba (4 at 3.35 and 2 at 3.36 Å) [NiAs₃ trigonal plane]", "As1": "5 Ni (1 at 2.45, 2 at 2.49 and 2 at 2.65 Å), 1 As at 2.74 Å and 4 Ba at 3.27 Å", "As2": "2 Ni at 2.32 Å (127° apart) and 6 Ba (2 at 3.27 and 4 at 3.40 Å)"}, "lowest_mixture_of_other_formulas": [{"formula": "BaNi9As5", "space_group": "P6_3/mmc", "share_of_atoms": 0.519, "formation_energy_eV_per_atom": -0.484, "structure_is_from": "the Materials Project"}, {"formula": "Ba5As4", "space_group": "Cmce", "share_of_atoms": 0.429, "formation_energy_eV_per_atom": -1.357, "structure_is_by_analogy": true}, {"formula": "Ni", "share_of_atoms": 0.052}], "energy_above_that_mixture_meV_per_atom": 174}, "structure": {"cell": {"a": 4.15, "b": 4.531, "c": 12.601}, "sites": [["Ba", "1a", 0, 0, 0], ["Ba", "2s", 0.5, 0, 0.3018], ["Ni", "1c", 0, 0, 0.5], ["Ni", "1h", 0.5, 0.5, 0.5], ["Ni", "2r", 0, 0.5, 0.1967], ["As", "2r", 0, 0.5, 0.3912], ["As", "2t", 0.5, 0.5, 0.1149]], "relaxed_in": "r²SCAN", "before_relaxation": {"source": "a calculated one from the Open Quantum Materials Database", "space_group": "Pmmm", "cell": {"a": 4.199, "b": 4.548, "c": 12.622}, "sites": [["Ba", "1a", 0, 0, 0], ["Ba", "2s", 0.5, 0, 0.301], ["Ni", "1c", 0, 0, 0.5], ["Ni", "1h", 0.5, 0.5, 0.5], ["Ni", "2r", 0, 0.5, 0.1943], ["As", "2r", 0, 0.5, 0.3904], ["As", "2t", 0.5, 0.5, 0.1115]]}}, "notes_on_the_results": {"notes": ["Through its 8 As, Ba1 shares faces with 4 Ba, edges with 8 Ba and 4 Ni, and corners with 8 Ba and 8 Ni. Through its 6 As, Ba2 shares faces with 2 Ba, edges with 4 Ba and 8 Ni, and corners with 8 Ba (Ba–As–Ba 140°) and 8 Ni. Through their 4 As, Ni1 and Ni2 each share edges with 4 Ba and 6 Ni, and corners with 8 Ba and 4 Ni (Ni–As–Ni 121 to 123°). Through its 3 As, Ni3 shares edges with 6 Ba, and corners with 4 Ba and 6 Ni (Ni–As–Ni 121 to 127°).", "The magnetic order is undecided, since the lowest states are too close to rank with confidence. Only some starts reach its moments, and DFT often gives such a metal moments that the real one lacks, so this one's may not be real."]}, "run_times": {"relaxation_and_ground_state": ["The learned potential PET-OMat, first guess at the structure, which DFT may not use (11 atoms): 13 s on 4 vCPUs (AMD EPYC).", "r²SCAN single point, 7 runs (11 atoms): from 9 s (144 k-points, light settings) to 45 s (40 k-points, spin-polarised) on 4 vCPUs (Intel Xeon), summing to 3.1 min.", "r²SCAN single point, 8 runs (22 atoms, spin-polarised): from 21 s (72 k-points, light settings) to 68 s (189 k-points) on 16 vCPUs (Intel Xeon), summing to 5.4 min.", "r²SCAN relaxation (11 atoms, 168 k-points, 6 steps): 18 s on 16 vCPUs (Intel Xeon).", "r²SCAN single point with band energies (22 atoms, 189 k-points, bands at 108 k-points, spin-polarised): 2.0 min on 16 vCPUs (Intel Xeon).", "Together these used 2.3 vCPU-hours."]}}